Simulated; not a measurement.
{"material": "amorphous Y₅₂Hf₄₈ oxide", "family": "amorphous high-κ oxides", "design": {"base": "Hf", "second": "Y", "second_percent": 52, "third": null, "third_percent": 0, "fourth": null, "fourth_percent": 0, "nitrogen": 0}, "nominal_atomic_percent": {"Hf": 17.52, "O": 63.5, "Y": 18.98}, "method": "The learned potential PET-MAD-S 1.6 cooled 6 melts of about 100 atoms (starting temperature 4200 to 4500 K) at 92 to 860 K/ps, with its pressure corrected to DFT's, to 45% of their starting temperature, and then to 300 K in a few ps. r²SCAN+rVV10 then relaxed each glass's atoms and volume at 0 K. Springs kept the hot anions from pairing. So fast a quench leaves more disorder than a real glass has, and the composition may really crystallise or unmix. VASP then calculated the cells in r²SCAN+rVV10 at one k-point, without spin. A cell counts as relaxed if no force is over 0.15 eV/Å. A learned potential proposes how the ions follow a strain or a field, and directions in which it slides are pinned. That can leave one cell's modulus a fifth too high. The moduli are Voigt's averages, an upper bound. Neighbours are counted within 1.32 times the cation's usual distance to its three nearest anions, and their means are over the cations. The mean bond length averages each kind of bond's median. The formation energy is from the elements' crystals and molecules, whose runs had their own cutoff and k-meshes, with no correction. The electrons' responses are plain r²SCAN's. The spectrum is of independent electrons on a finer mesh, with the empty bands raised by HSE06's shift. Tauc's line is fitted where α is 30,000 to 200,000 per cm, and no gap is given where it ends well below the cells' lowest transitions. The index is at 633 nm, from ε∞ in a finite field, with that spectrum's dispersion.", "check_against_measurements": {"summary": "Against measurements on dense films and bulk glasses of oxides and oxynitrides, this method's mean error, and its root-mean-square error in a change, were: density 1% low and 5% (45 cases); Young's modulus 18% low and 21% (29 cases); index 1% high and 3% (34 cases); dielectric constant κ 3% low and 37% (76 cases); Tauc gap 13% low and 23% (31 cases, and 1 with no value). Over amorphous materials of all sorts, they were 1% high and 2% for 50 bond lengths, and 1% high and 13% for 53 coordination numbers. No formation energy or thermal conductivity was compared.", "properties": {"density": {"bar": "met", "least_change_taken_as_resolved": "12%"}, "Young's modulus": {"bar": "missed, with an error in a change of 21% (23% among films), against a bar of 11% and 64% for predicting no change", "least_change_taken_as_resolved": "26%"}, "refractive index": {"bar": "missed, with an error in a change of 4.1% among films, against a bar of 3.5% and 19% for predicting no change", "least_change_taken_as_resolved": "7%"}, "dielectric constant κ": {"bar": "missed, with an error in a change of 37% (45% among films), against a bar of 15% and 90% for predicting no change", "least_change_taken_as_resolved": "57%"}, "Tauc gap": {"bar": "missed, with an error in a change of 23%, against a bar of 9% and 39% for predicting no change", "least_change_taken_as_resolved": "26%"}, "mean bond length": {"bar": "missed, with an error in a change of 2.7% among films, against a bar of 2% and 22% for predicting no change", "least_change_taken_as_resolved": "4%"}, "mean coordination number": {"bar": "missed, with an error in a change of 13% (15% among films), against a bar of 10% and 69% for predicting no change", "least_change_taken_as_resolved": "17%"}}}, "density_g_per_cm3": {"mean": 7.225, "standard_error": 0.058, "cells": 6}, "youngs_modulus_gpa": {"mean": 118.058, "standard_error": 4.737, "cells": 6}, "refractive_index": {"mean": 2.037, "standard_error": 0.009, "cells": 4}, "static_dielectric_constant": {"mean": 19.128, "standard_error": 0.979, "cells": 4}, "tauc_gap_ev": {"mean": 5.415, "standard_error": 0.043, "cells": 4}, "mean_coordination": {"mean": 6.374, "standard_error": 0.04, "cells": 6}, "mean_bond_length_angstrom": {"mean": 2.208, "standard_error": 0.003, "cells": 6}, "formation_energy_ev_per_atom": {"mean": -3.789, "standard_error": 0.006, "cells": 6}, "reuss_lower_bound_on_youngs_modulus_gpa": 105.497, "neighbours": {"Hf": {"O": {"number": 6.114, "median_distance_angstrom": 2.09}}, "O": {"Hf": {"number": 1.685, "median_distance_angstrom": 2.09}, "Y": {"number": 1.979, "median_distance_angstrom": 2.309}}, "Y": {"O": {"number": 6.614, "median_distance_angstrom": 2.309}}}, "spectrum": {"note": "Near and below the gap it includes the defect states that so fast a quench leaves.", "photon_energy_ev": [4.4, 4.9, 5.4, 5.9, 6.4, 6.9, 7.4, 7.9, 8.4], "epsilon_2": [0.0, 0.0, 0.04, 0.293, 1.079, 2.321, 3.599, 4.585, 5.162]}, "notes_on_the_results": {"remarks": ["1 of the 6 melts showed Bragg peaks at first, and ended amorphous only when cooled again, faster.", "HSE06's highest filled and lowest empty levels at Γ, which may be a defect's, lie 5.20, 5.17, 5.06, 5.25 eV apart in the cells. It puts the six levels on each side of the gap 1.08 eV further apart, on average, than r²SCAN does.", "Tauc's line is fitted to the cells' mean r²SCAN spectrum of independent electrons, raised by that much, where α is 30,000 to 200,000 cm⁻¹. α first reaches 10,000 cm⁻¹ at 5.55 eV and 100,000 cm⁻¹ at 6.30 eV.", "The cells' own indices are 2.035, 2.012, 2.053, 2.048, and those cells' mean density is 7.272 g/cm³."]}, "run_times": ["melt and quench on the learned potential PET-MAD-S 1.6 (with VASP's single points, to correct its pressure), 6 runs (96 to 104 atoms): 7,079 to 14,884 s each on 4 vCPUs (AMD EPYC).", "r²SCAN+rVV10 relaxation in VASP, 6 runs (96 to 104 atoms): 472 to 7,644 s each on 16 vCPUs (AMD EPYC, Intel Xeon).", "r²SCAN response to a field in VASP, 4 runs (96 to 104 atoms): 1,933 to 3,213 s each on 16 vCPUs (AMD EPYC).", "r²SCAN+rVV10 force constants in VASP, 4 runs (96 to 104 atoms): 607 to 1,058 s each on 16 vCPUs (AMD EPYC).", "r²SCAN+rVV10 elastic constants in VASP, 6 runs (96 to 104 atoms): 1,005 to 2,116 s each on 16 vCPUs (AMD EPYC).", "HSE06 levels in VASP, 4 runs (96 to 104 atoms): 305 to 1,297 s each on 16 vCPUs (AMD EPYC).", "r²SCAN optical spectrum in VASP, 4 runs (96 to 104 atoms): 846 to 1,387 s each on 16 vCPUs (AMD EPYC)."]}